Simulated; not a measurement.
{"what": "Decomposition of SiClI3 in the gas", "formula": "SiClI3", "about": "The first step by which one uncharged molecule falls into two, in the gas, which competes with atomic layer deposition. Routes of several steps, chains of radicals, reactions between molecules and those on surfaces weren't searched, and any of them can be far faster. The molecule is a precursor, a co-reactant or a possible by-product of a cycle that deposits a conductor, and may never have been made. Formulas show which atoms are joined, and no multiple bonds.", "method": {"program": "The DFT code, in Gaussian basis sets, with all electrons and scalar relativity (X2C), but for the values that are marked as in plane waves.", "search": "The learned potential OrbMol-v2 searched each species' shapes, conformers and spins. It also ranked the breaking of every bond outside a ring, and the usual eliminations, in which an atom or group moves through a ring of up to six to another that then leaves. It sought the saddles of up to six with low products. DFT followed the loss of each ligand from a metal, and what the potential found likeliest of the rest. Retro-ene steps, those that break two bonds of a ring, and most within one alkyl group weren't searched.", "structures": "The lowest few forms of each low spin, and the saddles, were relaxed in PBE0-D3(BJ), which also gave the harmonic vibrations. That used x2c-TZVPPall on C and H, and the energies' basis on other atoms.", "energies": "Single points on those structures, each with a search for lower electronic states, in x2c-TZVPPall (quadruple zeta from K on) with added diffuse functions, and with no counterpoise correction. Open shells are unrestricted, and so is a singlet where that lowers it. Each species has the spin that is lowest in ωB97M-V, which is the main method, and a saddle has the molecule's. ωB97M(2) is a double hybrid, which can fail badly for a partly filled d shell.", "CCSD(T)": "On restricted Hartree–Fock orbitals, in x2c-TZVPPall, plus MP2's change on going to x2c-QZVPPall with added diffuse functions. Hf to Hg instead have cc-pwCVTZ-PP and cc-pwCVQZ-PP, with core potentials. The valence is correlated, with any shells just under it. It isn't extrapolated to a complete basis.", "plane_waves": "Four functionals that are used on metals' surfaces are shown for comparison, and enter no rate. They are PAW single points on the same structures and spins, with 10 Å or more between periodic images, and cutoffs centred on 510 or 570 eV. RPBE has no dispersion, and optB88-vdW is close kin to rev-vdW-DF2, so their agreement shows little.", "thermal_terms": "An ideal gas of rigid rotors with unscaled harmonic vibrations, in one conformer. The entropy of modes under about 100 cm⁻¹ is damped by Grimme's formula. All the methods share these terms, and the spin–orbit shift.", "charges_and_bond_orders": "Intrinsic charges come from the DFT code's own form of intrinsic atomic orbitals, and bond orders are Wiberg–Mayer indices in similar orbitals.", "rates": "A channel with a saddle has transition-state theory's rate, with no tunnelling. One without is a rough ceiling, as no path was calculated: the equilibrium constant, times the rate at which its products would rejoin at every collision of hard spheres 5 Å across. That ceiling and kT/h cap every channel. A barrier to rejoining, a change of spin or the need to line up can make the real rate lower by powers of ten. Each is then slowed to 100 Pa of N2 by Lindemann and Hinshelwood's formula, with strong collisions and harmonic states. They're forward rates alone, and an error of 10 kJ/mol changes one 8-fold at 300 °C. The shared entropies' error can be tenfold too, and isn't in the spread."}, "check_against_measurements": "On 36 measured main-group bond enthalpies (nearly all to H, halogens or alkyls, and none of them to Ga or In), ωB97M-V is off by a mean of 10 kJ/mol (3.1%), and passes the marks that were set beforehand. A check on 9 measured activation energies (of β-hydride elimination from alkyls of B, Al and Ga, and of the decay of SiH4, Si2H6 and GeH4) missed its marks, as only 5 gave a saddle in PBE0. With ωB97M-V added for such saddles, 9 of the same cases give one, and ωB97M-V is off by a mean of 10 kJ/mol (6.3%), and most on Si2H6, whose saddle lies under its products. Its changes between like molecules are 83% off, and too few are clear for a verdict. Against 5 measured rates of silanes' and aluminium alkyls' eliminations at high pressure, the rates were off by a mean factor of 18.1 in ωB97M-V, 19.8 in PBE0-D3(BJ) and 86.0 in r²SCAN-D4. As free-energy barriers, in ωB97M-V, 8 differences between them of over 0.2 eV (0.68 on average) were 29% off, and 100% had the right sign. So ωB97M-V missed our pass mark (tenfold, with differences under 50% off and 85% right in sign). No transition metal's rate was checked, nor the slowing at low pressure.", "searched": {"starts_of_the_molecule": 16, "channels_ranked_by_the_learned_potential": 4, "saddles_sought": 1, "saddles_that_it_found": 1}, "doubts": ["Some of these results are doubtful; see the notes after them."], "channels": [{"reaction": "SiClI3 → SiClI2 + I", "how": "a covalent bond breaks", "products_less_the_molecule": {"enthalpy_at_298_K_kJ_per_mol": {"ωB97M-V": 272.5, "PBE0-D3(BJ)": 271.9, "r²SCAN-D4": 261.5, "ωB97M(2)": 284.3, "CCSD(T)": 279.5}, "agreement": "They agree on its sign, and span 23 kJ/mol, or 8% of ωB97M-V's.", "the_same_in_plane_waves": {"rev-vdW-DF2": 259.5, "r²SCAN+rVV10": 264.6, "optB88-vdW": 256.3, "RPBE": 230.1}, "spin–orbit_shift_within_those_kJ_per_mol (self-consistent two-component PBE0's)": -31.6, "PBE0-D3(BJ)_entropy_at_298_K_and_1_bar_J_per_mol_K": 150}, "ceiling_on_the_forward_rate_at_300_°C": {"log10_per_s_in_100_Pa_of_N2": {"ωB97M-V": -9.3, "PBE0-D3(BJ)": -9.3, "r²SCAN-D4": -8.4, "ωB97M(2)": -10.3, "CCSD(T)": -9.9}, "in_ωB97M-V": {"at_high_pressure": {"log10_per_s": -7.3, "Arrhenius_energy_kJ_per_mol": 272, "log10_of_the_prefactor_per_s": 17.6}, "log10_of_the_share_of_10_Pa_of_this_reactant_that_this_step_alone_would_split_at_equilibrium": -6.4}}}, {"reaction": "SiClI3 → SiClI + I2", "how": "I and I join and leave the same Si", "products_less_the_molecule": {"enthalpy_at_298_K_kJ_per_mol": {"ωB97M-V": 271.8, "PBE0-D3(BJ)": 289.3, "r²SCAN-D4": 289.9, "ωB97M(2)": 282.6, "CCSD(T)": 281.3}, "agreement": "They agree on its sign, and span 18 kJ/mol, or 7% of ωB97M-V's.", "the_same_in_plane_waves": {"rev-vdW-DF2": 247.4, "r²SCAN+rVV10": 291.9, "optB88-vdW": 244.9, "RPBE": 226.2}, "spin–orbit_shift_within_those_kJ_per_mol (self-consistent two-component PBE0's)": -2.7, "PBE0-D3(BJ)_entropy_at_298_K_and_1_bar_J_per_mol_K": 170}, "saddle": {"notes": "It's the lowest of 16 tries with the learned potential, refined in ωB97M-V. It was followed downhill to both sides in ωB97M-V. PBE0-D3(BJ) gave no saddle, so for this barrier the molecule's structure and vibrations are ωB97M-V's too.", "over_the_molecule": {"enthalpy_at_298_K_kJ_per_mol": {"ωB97M-V": 305.1, "PBE0-D3(BJ)": 285.0, "r²SCAN-D4": 274.0, "ωB97M(2)": 321.5}, "agreement": "They agree on its sign, and span 47 kJ/mol, or 16% of ωB97M-V's.", "the_same_in_plane_waves": {"rev-vdW-DF2": 252.7, "r²SCAN+rVV10": 273.1, "optB88-vdW": 249.4, "RPBE": 249.1}, "spin–orbit_shift_within_those_kJ_per_mol (self-consistent two-component PBE0's)": -9.4, "ωB97M-V_entropy_at_298_K_and_1_bar_J_per_mol_K": 19}, "in_ωB97M-V": {"imaginary_wavenumber_cm⁻¹": 143, "breaking": [{"bond": "Si–I", "length_Å": 3.107, "PBE0_order": 0.33}, {"bond": "Si–I", "length_Å": 2.61, "PBE0_order": 0.77}], "forming": [{"bond": "I–I", "length_Å": 3.21, "PBE0_order": 0.38}], "atoms_Å": "Cl 0.000 0.000 0.000; Si 1.199 -0.703 -1.514; I -1.360 -1.723 -2.951; I 1.173 -3.300 -1.769; I 1.527 0.943 -3.326"}}, "forward_rate_at_300_°C": {"log10_per_s_in_100_Pa_of_N2": {"ωB97M-V": -13.9, "PBE0-D3(BJ)": -12.1, "r²SCAN-D4": -11.2, "ωB97M(2)": -15.4}, "in_ωB97M-V": {"at_high_pressure": {"log10_per_s": -13.9, "Arrhenius_energy_kJ_per_mol": 306, "log10_of_the_prefactor_per_s": 14.0}, "log10_of_the_share_of_10_Pa_of_this_reactant_that_this_step_alone_would_split_at_equilibrium": -5.8}}}], "these_channels_together": {"conditions": "10 Pa of the vapour in 100 Pa of N2. In ωB97M-V at 300 °C the fastest is SiClI3 → SiClI2 + I, which has only a ceiling. It's for single molecules, with no oligomer counted.", "fastest_of_them_at_300_°C": "the same in every method", "log10_of_the_ceiling_on_the_forward_rate_per_s": {"100 °C": {"ωB97M-V": -21.6, "PBE0-D3(BJ)": -21.5, "r²SCAN-D4": -20.1, "ωB97M(2)": -23.1, "CCSD(T)": -22.5}, "200 °C": {"ωB97M-V": -14.1, "PBE0-D3(BJ)": -14.0, "r²SCAN-D4": -13.0, "ωB97M(2)": -15.2, "CCSD(T)": -14.8}, "300 °C": {"ωB97M-V": -9.3, "PBE0-D3(BJ)": -9.3, "r²SCAN-D4": -8.4, "ωB97M(2)": -10.3, "CCSD(T)": -9.9}, "400 °C": {"ωB97M-V": -6.1, "PBE0-D3(BJ)": -6.0, "r²SCAN-D4": -5.3, "ωB97M(2)": -6.9, "CCSD(T)": -6.5}}, "spread_across_methods_in_powers_of_ten": {"100 °C": 3.0, "200 °C": 2.3, "300 °C": 1.8, "400 °C": 1.5}, "°C_at_which_the_ceiling_on_the_forward_rate_reaches_0.01_per_s": {"ωB97M-V": 600, "PBE0-D3(BJ)": 595, "r²SCAN-D4": 565, "ωB97M(2)": 635, "CCSD(T)": 620}, "°C_at_which_SiClI3 → SiClI2 + I_alone_would_split_1%_of_10_Pa_of_its_reactant_at_equilibrium": {"ωB97M-V": 610, "PBE0-D3(BJ)": 610, "r²SCAN-D4": 575, "ωB97M(2)": 650, "CCSD(T)": 635}}, "species": [{"species": "SiClI3", "spin_in_ωB97M-V": "singlet", "in_PBE0-D3(BJ)": {"bond_lengths_Å": {"Si–Cl": [2.04], "Si–I": [2.42]}, "dipole_moment_D": 0.42, "highest_filled_level_eV": -7.75, "orbital_gap_eV": 5.38, "zero_point_energy_kJ_per_mol": 12.8, "entropy_at_298_K_J_per_mol_K": 398, "atoms_Å": "Cl 0.000 0.000 0.000; Si 0.290 -0.646 -1.912; I -1.870 -0.974 -2.963; I 1.514 -2.737 -1.853; I 1.559 1.029 -3.120"}}, {"species": "SiClI2", "spin_in_ωB97M-V": "doublet", "in_PBE0-D3(BJ)": {"bond_lengths_Å": {"Si–Cl": [2.05], "Si–I": [2.44]}, "atoms_Å": "Cl 0.000 0.000 0.000; Si -1.942 -0.605 0.277; I -1.985 -2.557 1.744; I -2.964 -1.081 -1.890"}}, {"species": "I", "spin_in_ωB97M-V": "doublet"}, {"species": "SiClI", "spin_in_ωB97M-V": "singlet", "in_PBE0-D3(BJ)": {"bond_lengths_Å": {"Si–Cl": [2.08], "Si–I": [2.48]}, "atoms_Å": "Cl 0.000 0.000 0.000; Si 0.664 -1.108 -1.627; I -0.101 -3.393 -1.042"}}, {"species": "I2", "spin_in_ωB97M-V": "singlet", "in_PBE0-D3(BJ)": {"bond_lengths_Å": {"I–I": [2.65]}, "atoms_Å": "I 0.000 0.000 0.000; I 1.816 1.906 -0.337"}}], "relaxed_again_in_plane_waves": {"method": "From the same search, relaxed in rev-vdW-DF2 with the spin held, and with vibrations by finite differences. Its entropy is harmonic, at 1 bar, with softer modes raised to 50 cm⁻¹.", "species": [{"species": "SiClI3", "in_rev-vdW-DF2": {"spin": "singlet", "entropy_at_298_K_J_per_mol_K": 410, "wavenumbers_cm⁻¹_(imaginary_as_negative)": "66 66 106 124 124 209 400 401 531"}}]}, "notes_on_the_results": {"doubts": ["CCSD(T)'s barrier of SiClI3 → SiClI + I2 isn't given, as its restricted orbitals can't hold opposed spins.", "In ωB97M-V, the saddle of SiClI3 → SiClI + I2 is a mixture of spins (⟨S²⟩ is 0.99, against 0.00 for a pure singlet), and its energy isn't corrected for that.", "CCSD(T) is unsure for the saddle of SiClI3 → SiClI + I2, whose T1 diagnostic is 0.050."]}, "run_times": ["search over shapes, conformers and spins, with the learned potential OrbMol-v2, 4 runs (2 to 5 atoms): 8 to 16 s each on 4 vCPUs (AMD EPYC, Intel Xeon).", "rev-vdW-DF2 relaxations and vibrations in plane waves, in the DFT code (5 atoms): 473 s on 8 vCPUs (AMD EPYC).", "single points in four functionals in plane waves, in the DFT code, 9 runs (1 to 5 atoms): 66 to 377 s each on 8 vCPUs (AMD EPYC).", "PBE0-D3(BJ) relaxations and vibrations, in the DFT code, 5 runs (1 to 5 atoms): 8 to 502 s each on 4 vCPUs (AMD EPYC).", "single points in four functionals, with PBE0's charges and bond orders, in the DFT code, 7 runs (1 to 5 atoms): 8 to 326 s each on 4 vCPUs (AMD EPYC).", "survey of the ways to fall apart, with the learned potential OrbMol-v2 (5 atoms): 17 s on 4 vCPUs (Intel Xeon).", "PBE0 single points without and with spin–orbit coupling, in the DFT code, 7 runs (1 to 5 atoms): 5 to 375 s each on 4 vCPUs (AMD EPYC).", "CCSD(T) in a triple-zeta basis, and MP2 in a quadruple-zeta one, in the DFT code, 3 runs (5 atoms): 43 to 124 s each on 16 vCPUs (AMD EPYC).", "CCSD(T) in a triple-zeta basis, and MP2 in a quadruple-zeta one, in the DFT code, 3 runs (2 to 4 atoms): 7 to 91 s each on 8 vCPUs (AMD EPYC).", "CCSD(T) in a triple-zeta basis, and MP2 in a quadruple-zeta one, in the DFT code (1 atoms): 5 s on 4 vCPUs (AMD EPYC).", "search for a saddle point, with the learned potential OrbMol-v2 (5 atoms): 45 s on 4 vCPUs (AMD EPYC).", "PBE0-D3(BJ) saddle search and vibrations, in the DFT code (5 atoms): 872 s on 4 vCPUs (AMD EPYC).", "ωB97M-V saddle search, relaxations and vibrations, in the DFT code (5 atoms): 4,261 s on 8 vCPUs (AMD EPYC)."]}